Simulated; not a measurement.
{"formula": "Dy2Ni2Sn", "space_group": "P4/mbm", "property": "orbital make-up of the electronic states", "method": {"name": "r²SCAN, with Löwdin's projections of the states", "program": "our DFT code", "known_error": "In our tests on 61 crystals, our DFT code and VASP agreed within 0.05 eV on a centre and 1 point on a share nine times in ten, but another choice of orbitals often changes a share by 10 to 60% of itself, and typically moves a centre by 0.1 eV, or by 0.3 for an early metal's d and 0.7 for a metal's p."}, "notes": ["Our DFT code projects the states on free atoms' orbitals, made orthogonal by Löwdin's method, and our own script averages over energy, so counts and shares are approximate.", "A shell's centre is the mean energy of the middle 80% of its filled states, over all its element's atoms, and its marks are the means around their 10% and 90% points. Its count includes its share of the bonds, so a formally empty shell has one too.", "Energies are from the Fermi level, and states are counted down to −12 eV, or −17 for Dy 5d, Sn 5s and Sn 5p. A shell may have gaps between its marks, so its centre is a mean and needn't be a level. Weight in a distant band can pull a mark far out, and the centre too.", "Densities of states are of both spins, and are converged to about 5%, except beside narrow peaks and in dips. Those at the Fermi level are averaged over about 0.1 eV, so beside a steep edge they take in its tail.", "The rest of the states lies in shells that aren't named, such as most elements' outer s, or in no orbital, as between the atoms. Most metals' empty p shells aren't projected on, so their neighbours' counts and shares take in part of that weight.", "The d shell of Dy is wide enough to take in part of the neighbours' states, so its weight in the filled states and at the Fermi level can be too high.", "These states are calculated without spin–orbit coupling, which would split Sn 5p.", "The remaining notes are on the crystal's structure and ground state.", "A real form can lie above another if it is made at high pressure or temperature. DFT can also misrank two forms, as r²SCAN puts rutile above anatase, and hcp Co above bcc.", "Dy is calculated as trivalent, with its 4f electrons held in the core, so their moment and levels are left out. Its PAW file is pslibrary's, regenerated with an added f projector that was set by agreement with VASP.", "The ground state's values with spin–orbit coupling are our DFT code's without it, plus the changes that VASP finds in r²SCAN, since our DFT code can't add it with our PAW files that hold 4f electrons in the core."], "structure": {"cell": {"a": 7.302, "c": 3.65}, "sites": [["Dy", "4g", 0.1749, 0.6749, 0], ["Ni", "4h", 0.3804, 0.8804, 0.5], ["Sn", "2b", 0, 0, 0.5]], "relaxed_in": "r²SCAN", "starting_structure": "a calculated one from the Materials Project"}, "values": {"filled_shells": {"Dy 5d": {"electrons_per_atom": 2.3, "centre_eV": -2.4, "lower_mark_eV": -5.2, "upper_mark_eV": -0.5}, "Ni 3d": {"electrons_per_atom": 8.9, "centre_eV": -1.78, "lower_mark_eV": -2.7, "upper_mark_eV": -0.9}, "Sn 5s": {"electrons_per_atom": 1.3, "centre_eV": -7.85, "lower_mark_eV": -8.8, "upper_mark_eV": -4.3}, "Sn 5p": {"electrons_per_atom": 3.0, "centre_eV": -2.8, "lower_mark_eV": -4.7, "upper_mark_eV": -0.6}}, "states_at_the_fermi_level_per_eV_per_atom": 0.55, "mean_states_per_eV_per_atom_in_ranges_from_the_fermi_level": {"−1.5 to 0 eV": 1.27, "−0.3 to 0 eV": 0.55, "0 to 0.3 eV": 0.65, "0 to 1.5 eV": 0.52}, "shares_at_the_fermi_level_percent": {"Dy 5d": 42, "Ni 3d": 27, "Sn 5p": 14, "Sn 5s": 1, "the rest": 16}, "states_at_the_fermi_level_per_eV_per_atom_of_its_element": {"Dy 5d": 0.57, "Ni 3d": 0.37, "Sn 5s": 0.027, "Sn 5p": 0.38}}, "ground_state": {"method": "r²SCAN", "program": "our DFT code", "energy_above_hull_meV_per_atom": 20, "magnetic_order_without_4f_moments": "none"}, "notes_on_the_results": {"notes": ["Within 1.5 eV of the Fermi level the density of states, per eV and atom and averaged over about 0.1 eV, is highest (2.97) at −1.35 eV. It stays above half of that from −1.58 to −1.07 eV, which reaches beyond those 1.5 eV. Within 1.5 eV of the Fermi level it is lowest (0.34) at +1.20 eV.", "The remaining notes are on the crystal's structure and ground state.", "The crystal lies 20 meV per atom above another structure of this formula, one built by analogy with a form of Dy₂Ni₂In, in space group Cmmm."]}, "run_times": {"this_property": ["Our DFT code, r²SCAN single point with density of states (10 atoms, 250 k-points, 1,458-point k-mesh for the density of states): 20 s on 16 vCPUs (AMD EPYC)."]}}